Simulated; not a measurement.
{"formula": "Be4B", "space_group": "P4/nmm", "property": "formation and cohesive energy", "units": {"formation energy": "eV per atom", "cohesive energy": "eV per atom"}, "notes": ["The measured volume is a single paper's, mostly at room temperature, and other papers' can differ from it by 1 or 2%.", "These energies are for 0 K, without zero-point motion, and without spin–orbit coupling unless their method names it.", "The starting structure is a measured one from the Crystallography Open Database, with 10 atoms in the primitive cell.", "A method without structure_from relaxed the crystal itself. Its time sums all of its runs on this crystal, with any search of magnetic orders. A method with structure_from starts from that ground state, whose runs its time leaves out, and so does one with relaxed_again_from, which then relaxes the crystal by its own method. Runs on elements and free atoms, which many crystals share, are mostly left out too. Machines differ, so like runs' times can differ severalfold. K-points are counted before symmetry."], "calculated": {"the local density approximation": [{"method": "LDA", "program": "our DFT code", "notes": ["Its PAW files were made for PBE, and in tests two programs' LDA formation energies typically differed by 0.01 eV per atom, and by 0.02 in oxides."], "values": {"formation energy": -0.021}, "volume_above_measured_percent": -6.1, "vCPU_hours": 0.064, "longest_run": "Our DFT code, LDA relaxation (10 atoms, 486 k-points, 6 steps): 9 s on 4 vCPUs (Intel Xeon)"}], "GGAs": [{"method": "AM05", "program": "VASP 6.6.1", "values": {"formation energy": 0.005}, "volume_above_measured_percent": -2.6}, {"method": "BLYP", "program": "our DFT code", "values": {"formation energy": -0.066}, "volume_above_measured_percent": -1.2, "vCPU_hours": 0.064, "longest_run": "Our DFT code, BLYP relaxation (10 atoms, 486 k-points, 6 steps): 9 s on 4 vCPUs (Intel Xeon)"}, {"method": "PBE", "program": "our DFT code", "values": {"formation energy": -0.016}, "volume_above_measured_percent": -1.9, "vCPU_hours": 0.12, "longest_run": "Our DFT code, PBE relaxation (10 atoms, 1,152 k-points, 6 steps): 16 s on 16 vCPUs (Intel Xeon)"}, {"method": "PBEsol", "program": "our DFT code", "values": {"formation energy": -0.013}, "volume_above_measured_percent": -2.9, "vCPU_hours": 0.063, "longest_run": "Our DFT code, PBEsol relaxation (10 atoms, 486 k-points, 7 steps): 9 s on 4 vCPUs (Intel Xeon)"}, {"method": "revPBE", "program": "our DFT code", "values": {"formation energy": -0.015}, "volume_above_measured_percent": 0.0, "vCPU_hours": 0.066, "longest_run": "Our DFT code, revPBE relaxation (10 atoms, 486 k-points, 8 steps): 10 s on 4 vCPUs (Intel Xeon)"}, {"method": "RPBE", "program": "our DFT code", "values": {"formation energy": -0.014}, "volume_above_measured_percent": 0.4, "vCPU_hours": 0.061, "longest_run": "Our DFT code, RPBE relaxation (10 atoms, 486 k-points, 8 steps): 8 s on 4 vCPUs (Intel Xeon)"}], "GGAs with dispersion forces": [{"method": "BEEF-vdW", "program": "VASP 6.6.1", "values": {"formation energy": -0.008}, "volume_above_measured_percent": -2.0}, {"method": "optB86b-vdW", "program": "VASP 6.6.1", "values": {"formation energy": -0.027}, "volume_above_measured_percent": -2.0}, {"method": "optB88-vdW", "program": "VASP 6.6.1", "values": {"formation energy": -0.047}, "volume_above_measured_percent": -2.4}, {"method": "PBE+D3", "program": "our DFT code", "values": {"formation energy": -0.009}, "volume_above_measured_percent": -6.6, "vCPU_hours": 0.072, "longest_run": "Our DFT code, PBE+D3 relaxation (10 atoms, 486 k-points, 7 steps): 12 s on 4 vCPUs (Intel Xeon)"}, {"method": "rev-vdW-DF2", "program": "VASP 6.6.1", "values": {"formation energy": -0.027}, "volume_above_measured_percent": -2.4}, {"method": "revPBE+D3", "program": "our DFT code", "values": {"formation energy": 0.003}, "volume_above_measured_percent": -9.7, "vCPU_hours": 0.068, "longest_run": "Our DFT code, revPBE+D3 relaxation (10 atoms, 486 k-points, 7 steps): 10 s on 4 vCPUs (Intel Xeon)"}, {"method": "rVV10", "program": "VASP 6.6.1", "values": {"formation energy": 0.003}, "volume_above_measured_percent": -2.6}, {"method": "vdW-DF-cx", "program": "VASP 6.6.1", "values": {"formation energy": -0.021}, "volume_above_measured_percent": -0.9}, {"method": "vdW-DF2", "program": "VASP 6.6.1", "values": {"formation energy": -0.031}, "volume_above_measured_percent": -2.5}, {"method": "vdW-DF3-opt2", "program": "VASP 6.6.1", "values": {"formation energy": -0.028}, "volume_above_measured_percent": -2.9}], "meta-GGAs": [{"method": "LAK", "program": "VASP 6.6.1", "values": {"formation energy": 0.008}, "volume_above_measured_percent": -1.9}, {"method": "MS2", "program": "VASP 6.6.1", "values": {"formation energy": 0.009}, "volume_above_measured_percent": -2.8}, {"method": "revTPSS", "program": "VASP 6.6.1", "notes": ["In our tests this functional took one or more elements, which it isn't run on, to energies that seem too low by over 0.1 eV per atom. A compound could do the same."], "values": {"formation energy": -0.004}, "volume_above_measured_percent": -2.5}, {"method": "r²SCAN", "program": "our DFT code", "values": {"formation energy": -0.016, "cohesive energy": 4.29}, "volume_above_measured_percent": -1.9, "vCPU_hours": 0.15, "longest_run": "Our DFT code, r²SCAN single point (10 atoms, 128 k-points, spin-polarised): 22 s on 4 vCPUs (Intel Xeon)"}, {"method": "r²SCAN", "program": "VASP 6.6.1", "values": {"formation energy": -0.017, "cohesive energy": 4.29}, "volume_above_measured_percent": -1.7}, {"method": "r²SCAN+D3", "program": "our DFT code", "values": {"formation energy": -0.012}, "volume_above_measured_percent": -4.1, "vCPU_hours": 0.13, "longest_run": "Our DFT code, r²SCAN+D3 relaxation (10 atoms, 486 k-points, 9 steps): 13 s on 4 vCPUs (Intel Xeon)"}, {"method": "r²SCAN+D4", "program": "our DFT code", "values": {"formation energy": -0.02}, "volume_above_measured_percent": -2.7, "vCPU_hours": 0.087, "longest_run": "Our DFT code, r²SCAN+D4 relaxation (10 atoms, 486 k-points, 6 steps): 13 s on 4 vCPUs (Intel Xeon)"}, {"method": "r²SCAN+rVV10", "program": "our DFT code", "values": {"formation energy": -0.015, "cohesive energy": 4.38}, "volume_above_measured_percent": -2.1, "vCPU_hours": 0.11, "longest_run": "Our DFT code, r²SCAN+rVV10 single point (10 atoms, 128 k-points, spin-polarised): 9 s on 4 vCPUs (Intel Xeon)"}, {"method": "SCAN", "program": "VASP 6.6.1", "values": {"formation energy": -0.008}, "volume_above_measured_percent": -2.2}], "hybrid functionals": [{"method": "B3LYP", "program": "our DFT code", "values": {"formation energy": -0.058}, "volume_above_measured_percent": -2.3, "vCPU_hours": 0.38, "longest_run": "Our DFT code, B3LYP relaxation (10 atoms, 144 k-points, 5 steps): 56 s on 16 vCPUs (Intel Xeon)"}, {"method": "HSE06", "program": "our DFT code", "values": {"formation energy": -0.017}, "volume_above_measured_percent": -2.4, "vCPU_hours": 0.54, "longest_run": "Our DFT code, HSE06 relaxation (10 atoms, 144 k-points, 4 steps): 93 s on 16 vCPUs (Intel Xeon)"}, {"method": "HSE06+D3", "program": "our DFT code", "values": {"formation energy": -0.008}, "volume_above_measured_percent": -7.0, "vCPU_hours": 0.26, "longest_run": "Our DFT code, HSE06+D3 relaxation (10 atoms, 144 k-points, 6 steps): 33 s on 16 vCPUs (AMD EPYC)"}, {"method": "HSEsol", "program": "our DFT code", "values": {"formation energy": -0.014}, "volume_above_measured_percent": -3.1, "vCPU_hours": 0.35, "longest_run": "Our DFT code, HSEsol relaxation (10 atoms, 144 k-points, 5 steps): 50 s on 16 vCPUs (Intel Xeon)"}, {"method": "PBE0", "program": "our DFT code", "values": {"formation energy": -0.011}, "volume_above_measured_percent": -2.4, "vCPU_hours": 0.65, "longest_run": "Our DFT code, PBE0 relaxation (10 atoms, 144 k-points, 5 steps): 1.9 min on 16 vCPUs (Intel Xeon)"}, {"method": "r²SCAN0", "program": "our DFT code", "values": {"formation energy": -0.008}, "volume_above_measured_percent": -2.3, "vCPU_hours": 0.32, "longest_run": "Our DFT code, r²SCAN0 relaxation (10 atoms, 144 k-points, 5 steps): 43 s on 16 vCPUs (Intel Xeon)"}, {"method": "r²SCANh", "program": "our DFT code", "values": {"formation energy": -0.012}, "volume_above_measured_percent": -2.0, "vCPU_hours": 0.26, "longest_run": "Our DFT code, r²SCANh relaxation (10 atoms, 144 k-points, 4 steps): 30 s on 16 vCPUs (Intel Xeon)"}]}, "without_a_value": [{"methods": ["OFR2 in VASP"], "why": "Our set-up doesn't run it."}]}